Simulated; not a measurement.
{"formula": "In2RuI8", "space_group": "C2/m", "property": "vacancy", "of": {"defect": "I vacancy", "charge": 0}, "method": {"name": "r²SCAN+rVV10 supercell, relaxed in a fixed cell", "program": "dft", "known_error": "In 25 pure metals the vacancy's energy was 0.3 eV from the measured one on average and up to 1.1 eV off, and five vacancies other than O's in compounds with a gap were 0.2 to 1.1 eV too low; no alloy or metallic compound was checked, and of magnetic compounds only two oxides, whose O vacancies were 0.3 and 0.9 eV too high."}, "notes": ["Only the neutral defect was calculated, though in a crystal with a gap a charged one may cost less.", "An element's sites are numbered in the order in which the structure lists them.", "The values leave out spin–orbit coupling.", "The remaining notes are on the crystal's structure and ground state.", "The gap of a halide in r²SCAN+rVV10 is typically 25 to 35% too narrow, by our tests."], "caution": "The crystal's structure or ground state is in some doubt; see the notes after the results.", "values": {"formation_energy_with_its_atom_put_in_its_element_eV": null, "element_as": null, "change_of_net_moment_muB": null}, "structure": {"cell": {"a": 14.9, "b": 8.087, "c": 7.114, "beta": 90.18}, "sites": [["In", "4i", 0.1561, 0, 0.5561], ["Ru", "2a", 0, 0, 0], ["I", "4i", 0.1631, 0, 0.1681], ["I", "4i", 0.3311, 0, 0.6616], ["I", "8j", 0.0616, 0.2367, 0.7652]], "relaxed_in": "r²SCAN+rVV10", "starting_structure": "a calculated one from the Alexandria database"}, "ground_state": {"method": "r²SCAN+rVV10", "program": "dft", "energy_above_hull_meV_per_atom": 48, "magnetic_order": "none"}, "notes_on_the_results": {"notes": ["Its energy isn't settled. Of the 50 atoms over 5.2 Å away, it moves 37 by more than the 0.5 Å that is allowed. The largest such move is In's 1.22 Å, so the supercell may be too small for it, or the crystal unstable. The crystal itself has a lower form, into which the defect lets it relax. With the atom put back, the supercell of 66 atoms relaxes to 47 meV per atom under the crystal, or 3.10 eV in all. There In has moved furthest, by 1.21 Å, and to within 0.1 Å the space group is P-1. In a supercell of 66 atoms that repeats every 14.2 Å, the calculation gave 2.29 eV for the vacancy on I3, against solid I₂ (space group Cmce). The vacancy is set against the supercell relaxed without it, which lies 3.10 eV under the undistorted crystal. The cell's net moment changed by 1.00 μB. A lone vacancy's energy in this crystal may be very different, so nothing here counts as a value. A learned potential (PET-OMat) gave DFT its first guess.", "The remaining notes are on the crystal's structure and ground state.", "The crystal's relaxation moved far from the starting structure."]}, "run_times": {"this_property": ["The learned potential PET-OMat, relaxations of a supercell with a vacancy (65 atoms, 3 defect positions): 83 s on 16 vCPUs (Intel Xeon).", "r²SCAN+rVV10 relaxation in a fixed cell, 5 runs (3 k-points): from 86 s (65 atoms, 11 steps) to 2.0 min (65 atoms, spin-polarised, 4 steps) on 16 vCPUs, summing to 8.5 min.", "r²SCAN+rVV10 single point, 7 runs: from 43 s (65 atoms, 3 k-points) to 5.3 min (65 atoms, 8 k-points, spin-polarised) on 16 vCPUs, summing to 11 min.", "r²SCAN+rVV10 single point, 2 runs (11 atoms): 15 s (18 k-points) and 23 s (48 k-points) on 4 vCPUs (Intel Xeon).", "Together these used 5.7 vCPU-hours.", "Its runs, timed or not, include those on the perfect crystal, but not any shared ones behind its element's energy."]}}